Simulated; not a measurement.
{"step": "AlI* + H* → Al* + HI*", "face": "Mo(110)", "about": "Part of a network of reactions for the thermal atomic layer deposition of Mo on itself. The slab was cut from the crystal at rev-vdW-DF2's lattice (a = 3.149 Å), and is 6.7 Å thick, with its lowest 50% of atoms held. In rev-vdW-DF2's tests of this slab with Cl, CO and an adatom, a finer k-mesh than the energies' moved an energy of adsorption by up to 0.03 eV (1.5%), a wider cell (where the site was the same) by 0.02 eV (0.8%), and more held layers by 0.02 eV (0.9%), where the percentages are of those energies' mean size. ", "method": "Plane-wave PAW DFT in our DFT code. rev-vdW-DF2 made the structures and vibrations, from starts that learned potentials proposed, and r²SCAN+rVV10, optB88-vdW and RPBE are single points on those structures. optB88-vdW is close kin to rev-vdW-DF2, so their agreement shows little, and RPBE has no dispersion, so it binds large fragments too weakly. A star marks what is adsorbed. Each fragment is alone in its cell on a clean face, where a film that grows is crowded and rough. Energies are electronic, with no zero-point energy unless they say so. The slab is Mo64, with its lowest 32 atoms held, in a cell of 1.12 nm² by 25 Å, with a dipole correction. Its k-mesh is 2×2 shifted for structures and 3×3 for energies, which are extrapolated from a Gaussian smearing of 0.2 eV. Each energy had a search for lower electronic states. rev-vdW-DF2's also tested for a magnet, and the other methods have spin only where it found one. Reactants and products are each at their lowest found, and apart, from runs that aren't among those timed here.", "search": "The learned potential PET-MAD began 36 scans and 80 guesses with the bonds half made, and refined the lowest.", "known_errors": ["Against 9 binding energies of H, O and small molecules on Ru, Rh and Ir, derived from measurements, the mean absolute error was 0.33 eV (29% of the mean size) in rev-vdW-DF2, 0.49 (43%) in r²SCAN+rVV10, 0.33 (29%) in optB88-vdW and 0.29 (25%) in RPBE. In rev-vdW-DF2, all of them were too strong. RPBE's error is mostly that of NH₃ and two alkanes, which it binds too weakly or not at all. In rev-vdW-DF2, 7 differences between them of over 0.2 eV (0.61 on average) were 25% off, and 100% had the right sign. So rev-vdW-DF2 missed our pass mark (0.2 eV and 25%, with differences under 50% off and 85% right in sign). Trends between faces are barely tested. No measured case had a halogen, a precursor or a large ligand, or was on Mo or a compound.", "In all 26 whole reactions that were checked against tabulated enthalpies (of metal halides, carbonyls and RuO₄), all four methods put the way from the gaseous precursor to the film too far uphill, by a mean 1.6 to 1.9 eV a molecule (47% to 57% of the mean size). Their spread doesn't show this error, and how it's shared among the steps is unknown.", "A random 162 steps were searched again on PET-MAD alone, about three times as hard and from another seed. In rev-vdW-DF2 its top was over 0.1 eV lower (about 14% of a typical barrier) in 24, and that much higher in 11. Only 10 of the lower ones were converged saddles that lead to the products, and those were at most 0.5 eV lower.", "As a test of the program alone, VASP made r²SCAN+rVV10 single points on the same structures for 1099 steps of smaller fragments without spin. Its barriers differed from our DFT code's by a mean 0.004 eV (0.6% of their mean size), and by at most 0.03."], "outcome": "Its barrier is unknown, which doesn't show that the step is slow. The search with the potential found no path from these reactants to these products.", "reaction_energy_eV": {"rev-vdW-DF2": 1.97, "r²SCAN+rVV10": 2.13, "optB88-vdW": 1.95, "RPBE": 1.89, "range": "0.24 eV, 12% of their mean size (0.18 eV without RPBE)", "signs": "agree"}, "run_times": ["a search for a fragment's poses with the learned potential PET-MAD (66 atoms): 95 s on 16 vCPUs (AMD EPYC).", "a search for a step's saddles with the learned potential PET-MAD (67 atoms): 573 s on 16 vCPUs (Intel Xeon)."]}